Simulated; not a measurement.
{"formula": "LiUI4Br2", "space_group": "C2/m", "property": "refractive index and optical absorption", "method": {"name": "r²SCAN+rVV10 by independent particles, moved to HSE06's gap, without excitons, local fields, phonons or spin–orbit coupling", "program": "dft", "known_error": "We have no test on magnets, and in our tests on 54 other crystals with direct gaps over 1.2 eV, it missed the refractive index measured below the gap by 3% on average."}, "notes": ["Spin–orbit coupling, which is left out, splits a partly filled f shell, and may change the gap and this spectrum markedly.", "The onsets share the error of HSE06's gap. We have no test on such magnets, and in our tests on four magnetic dioxides of actinides HSE06 missed the measured gap by 0.3 eV on average.", "The remaining notes are on the crystal's structure and ground state.", "A partly filled 5f shell has several states in r²SCAN, and a calculation can end in one that is up to 0.1 eV per atom above the lowest, with another gap and another ranking of the magnetic orders.", "The ground state's moments on uranium are the spins alone, without the orbital moments that spin–orbit coupling brings. The real moments on uranium, and their order, may be quite different, or they may vanish.", "r²SCAN puts the filled 5f levels of uranium too high and the empty ones too low, so the real gap may be much wider than r²SCAN's, as it was by 1.5 to 2 eV in our tests of three dioxides.", "r²SCAN+rVV10 can choose the wrong magnetic order, or give one to a crystal that really has none."], "caution": "Some of these results are doubtful; see the notes after them.", "structure": {"cell": {"a": 6.886, "b": 12.658, "c": 6.923, "beta": 94.25}, "sites": [["Li", "2a", 0, 0, 0], ["U", "2c", 0, 0, 0.5], ["I", "8j", 0.1856, 0.1601, 0.755], ["Br", "4i", 0.2995, 0, 0.2704]], "relaxed_in": "r²SCAN+rVV10", "starting_structure": "a calculated one, made by putting other elements into a structure from the Materials Project or the Crystallography Open Database and relaxing it with the learned potential PET-OMat"}, "values": {"refractive_index_at_long_wavelengths": 2.21, "electronic_permittivity": 4.89, "refractive_index_at_589_nm": 2.7, "refractive_index_at_589_nm_by_polarisation": {"at 39° from a": 2.4, "along b": 2.8, "at 43° from c": 2.87}, "birefringence_at_long_wavelengths": 0.187, "birefringence_at_589_nm": 0.469, "abbe_number": null, "onset_of_direct_absorption_at_1_per_μm_eV": 2.03, "onset_above_band_gap_eV": 0.11, "onset_of_direct_absorption_at_10_per_μm_eV": 2.42, "direct_absorption_at_589_nm_per_μm": 3.8, "efficiency_of_an_ideal_solar_cell_0.5_μm_thick_by_direct_absorption_percent": 20.7}, "ground_state": {"method": "r²SCAN+rVV10", "program": "dft", "energy_above_hull_meV_per_atom": 12, "magnetic_order": "antiferromagnetic"}, "notes_on_the_results": {"notes": ["Every transition is moved up by 0.68 eV, which makes the least direct gap 2.01 eV, as in HSE06. The band gap in HSE06 is 1.92 eV, and without phonons nothing is absorbed between the two.", "The transition across r²SCAN+rVV10's least direct gap is weak: its Kane energy 2|p|²/m is 0.06 eV, as a mean over polarisations. No transition at that point up to 3.0 eV higher has a mean Kane energy of 1 eV.", "Some polarisation reaches 1 per μm at 2.01 eV, and at 2.19 eV all of them do, a spread of 0.18 eV. The first polarisation lies along b and the last at 27° from c, 90° apart.", "Up to 9 eV, the mean ε₂, smoothed by 0.1 eV, has peaks of 4.1 at 2.8 eV, 2.5 at 4.1 eV, 5.1 at 5.4 eV and 5.7 at 8.5 eV.", "Light of 589 nm lies above the direct gap, so the index there is the real part of a complex one, which we haven't tested and which can change fast with the wavelength. The mean index rises by 0.2463 from 656 to 486 nm, for an Abbe number of 6.9, which doesn't count, since the crystal absorbs at or near those wavelengths.", "Sunlight (AM1.5G) offers 16.5 mA/cm² above the band gap of 1.92 eV, of which a film 500 nm thick on a mirror, with no reflection at its front, absorbs 13.9 by direct transitions. With only the radiative loss of a perfect absorber with that gap, a film's efficiency would be 20.7%.", "In a magnet one shift for all transitions is crude, and those within an ion's own shell, which colour many such crystals, are missing. Local fields would lower the index and the absorption most for light polarised perpendicular to its chains. With uranium, spin–orbit coupling could lower the edge by anything from almost nothing to about 1.2 eV, and no value from this spectrum is corrected for that. If p, d or f levels of uranium and I form a band edge, spin–orbit coupling mixes them, which can brighten a weak or forbidden transition, though not one that parity forbids, and can shrink the spread between polarisations. r²SCAN+rVV10 misplaces the f levels of uranium, so the transitions from or to them are unreliable."]}, "run_times": {"this_property": ["HSE06 single point with band energies, 2 runs (16 atoms, 12 k-points, bands at 10 k-points, spin-polarised): 13 to 15 min each on 32 vCPUs (Intel Xeon).", "PBEsol+U single point, 2 runs (16 atoms, 6 k-points, spin-polarised): 14 to 32 s each on 4 vCPUs (Intel Xeon).", "PBEsol+U search for the lowest filling of the orbitals (16 atoms, 6 k-points, spin-polarised, light settings): 2.0 min on 4 vCPUs (Intel Xeon).", "r²SCAN+rVV10 single point with independent-particle optics, 2 runs (16 atoms, 72 k-points, spin-polarised): 49 s (1 k-point for the optics, 52 empty bands) and 51 min (126 empty bands, k·p interpolation between the k-points) on 16 vCPUs.", "Together these used 29 vCPU-hours."]}}